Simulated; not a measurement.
{"material": "LaRh₂ on diamond(111)", "family": "contacts to diamond", "design": {"semiconductor": "diamond", "face": "(111)", "contact": "LaRh2", "termination": null}, "name": "LaRh₂ on diamond(111)", "semiconductor": "diamond", "semiconductor_face": "(111)", "contact": "LaRh2", "contact_structure": "relaxed from COD 1539384", "contact_space_group": "Fd-3m", "spin": "none, so any magnetic order is left out", "terminating_element": null, "segregated_element": null, "method": "Periodic cells of alternating semiconductor and contact, each with two interfaces and its own orientation of the contact, which takes the strain. The learned potential PET-MAD chose each cell's endings and arrangement. Our DFT code then relaxed all but the semiconductor's middle in r²SCAN (PAW, 480 eV). A barrier joins r²SCAN's Fermi level to the bulk's HSE06 band edges through the electrostatic potential in that middle, with spin–orbit coupling in the valence edge. It and the interface energy are means of the cell's two interfaces. The interface energy is against the bulk semiconductor and the strained contact, whose strain energy is the learned potential's, at the chemical potentials given, which are in the middle of any range that is left free, and against the pure element for any added atoms. That with no reservoir has each cell at the potentials that favour it least, of those that the two crystals allow. A relaxation has settled once its forces are under 0.12 eV/Å and the next step promises under 0.03 eV, or once they are under 0.35 eV/Å and two steps have gained under 0.03 eV.", "check_against_measurements": {"summary": "This method failed its comparison with measurements on such contacts. Against published hole barriers of 38 contacts on bare or terminated diamond, it was 0.62 eV off (root mean square), and 0.31 eV too high on average. The difference between two contacts or terminations was 0.66 eV off, which ties with the 0.67 eV of predicting none. Compounds and interface energies are unchecked. That comparison came before terminated faces were made to keep their order, and a rerun of most of those cases was no better. The calculated gap is 5.30 eV, against a measured 5.47 (as quoted by Baumann and Nemanich, Journal of Applied Physics 83, 2072, 1998). So these values are this method's, and aren't known to be a real contact's.", "properties": {}}, "notes": ["every interface is clean and at 0 K; the search lets the outer 3 to 4 Å of each crystal mix, which for a reactive metal can take up most or all of the contact, as that may be only 11 Å thick", "the search is short and can miss the lowest arrangement, and the barriers have no image lowering or band bending", "the k-mesh is shifted to leave out the zone's centre, so states at a band's very edge aren't sampled; a negative barrier means that the Fermi level lies in the band, and its size is rough", "VASP supplied the band edges' small steps from the k-mesh to the true extrema, and the spin–orbit shift"], "electron_barrier_eV": 3.98, "hole_barrier_eV": 1.31, "hse06_band_gap_eV": 5.3, "interface_energy_J_per_m2": 3.64, "interface_energy_with_no_reservoir_J_per_m2": 3.91, "values_are": "means over the cells", "cells_without_a_result": 0, "barrier_standard_error_eV": 0.11, "barrier_standard_error_is": "from these cells' scatter", "chemical_potentials_against_the_elements_eV": {"C": 0.0, "La": -1.1, "Rh": -0.55}, "cells": [{"contact_face": "(311)", "contact_strains_percent": [-2.8, -6.9], "area_angstrom2": 43.9, "formula": "C144La12Rh23", "electron_barrier_eV": 3.88, "hole_barrier_eV": 1.41, "interface_energy_J_per_m2": 3.69, "k_mesh": [6, 4, 1], "largest_force_eV_per_angstrom": 0.319, "relaxation_settled": true, "thickest_mixed_layer_angstrom": 0.0, "contact_atoms": 35, "contact_atoms_over_3.6_angstrom_from_the_semiconductors": 25, "structure_from_the_learned_potential": {"lattice_angstrom": [[-5.035, 0.0, 0.0], [2.518, -8.722, 0.0], [2.53, -3.6, 33.615]], "species": ["La", "Rh", "Rh", "La", "Rh", "Rh", "La", "Rh", "La", "Rh", "Rh", "C", "C", "C", "C", "C", "C", "C", "C", "C", "C", "C", "C", "C", "C", "C", "C", "C", "C", "C", "C", "C", "C", "C", "C", "C", "C", "C", "C", "C", "C", "C", "C", "C", "C", "C", "C", "C", "C", "C", "C", "C", "C", "C", "C", "C", "C", "C", "C", "C", "C", "C", "C", "C", "C", "C", "C", "C", "C", "C", "C", "C", "C", "C", "C", "C", "C", "C", "C", "C", "C", "C", "C", "C", "C", "C", "C", "C", "C", "C", "C", "C", "C", "C", "C", "C", "C", "C", "C", "C", "C", "C", "C", "C", "C", "C", "C", "C", "C", "C", "C", "C", "C", "C", "C", "C", "C", "C", "C", "C", "C", "C", "C", "C", "C", "C", "C", "C", "C", "C", "C", "C", "C", "C", "C", "C", "C", "C", "C", "C", "C", "C", "C", "C", "C", "C", "C", "C", "C", "C", "C", "C", "C", "C", "C", "Rh", "Rh", "La", "Rh", "La", "Rh", "La", "Rh", "Rh", "Rh", "La", "Rh", "La", "Rh", "Rh", "Rh", "La", "Rh", "La", "Rh", "Rh", "Rh", "La", "Rh"], "cartesian_positions_angstrom": [[-1.619, -1.654, -13.55], [-0.245, -4.445, -13.223], [-4.245, -0.138, -13.002], [0.938, -7.164, -12.877], [-2.725, -4.644, -12.873], [-3.946, -2.537, -12.076], [-1.376, -6.452, -10.705], [1.38, -8.483, -10.664], [-1.312, -2.713, -10.597], [1.207, -4.803, -10.348], [-3.714, -0.696, -10.208], [1.251, -8.014, -8.551], [0.028, -5.783, -8.479], [-2.555, -5.782, -8.468], [-3.783, -3.675, -8.461], [-1.261, -8.022, -8.457], [0.039, -1.443, -8.45], [-2.549, -1.441, -8.436], [-1.263, -3.642, -8.427], [0.007, -7.271, -8.067], [-2.537, -7.271, -8.067], [-1.254, -0.724, -8.032], [0.006, -2.921, -8.02], [-1.26, -5.074, -8.021], [-2.529, -2.922, -8.021], [1.252, -5.089, -7.927], [-3.775, -0.722, -7.915], [-0.004, -7.265, -6.442], [-2.534, -7.275, -6.441], [-1.263, -0.732, -6.436], [0.005, -2.904, -6.418], [-1.266, -5.101, -6.422], [-2.532, -2.908, -6.422], [1.25, -5.09, -6.388], [-3.779, -0.73, -6.379], [0.001, -8.719, -5.918], [1.252, -6.546, -5.915], [-1.266, -2.183, -5.927], [-1.271, -6.552, -5.932], [2.508, -8.727, -5.912], [-0.012, -4.362, -5.909], [-2.521, -4.364, -5.906], [-3.778, -2.185, -5.899], [1.256, -6.546, -4.367], [-0.0, -8.72, -4.37], [-0.008, -4.366, -4.367], [-1.263, -2.182, -4.374], [-1.265, -6.549, -4.378], [2.51, -8.723, -4.363], [-3.781, -2.188, -4.362], [-2.517, -4.362, -4.364], [-0.005, -1.459, -3.855], [1.254, -7.997, -3.853], [-0.008, -5.821, -3.857], [-2.521, -1.457, -3.857], [-1.263, -7.998, -3.857], [-2.52, -5.817, -3.856], [-3.782, -3.641, -3.853], [-1.261, -3.634, -3.855], [0.0, -1.454, -2.313], [1.259, -7.995, -2.313], [0.0, -5.814, -2.313], [-2.518, -1.454, -2.313], [-1.259, -7.995, -2.313], [-2.518, -5.814, -2.313], [-3.777, -3.634, -2.313], [-1.259, -3.634, -2.313], [-3.777, -0.727, -1.799], [-2.518, -7.268, -1.799], [1.259, -5.088, -1.799], [-1.259, -0.727, -1.799], [0.0, -7.268, -1.799], [-1.259, -5.088, -1.799], [-2.518, -2.907, -1.799], [0.0, -2.907, -1.799], [-3.777, -0.727, -0.257], [-2.518, -7.268, -0.257], [1.259, -5.088, -0.257], [-1.259, -0.727, -0.257], [0.0, -7.268, -0.257], [-1.259, -5.088, -0.257], [-2.518, -2.907, -0.257], [0.0, -2.907, -0.257], [-2.518, 0.0, 0.257], [-1.259, -6.541, 0.257], [-2.518, -4.361, 0.257], [0.0, 0.0, 0.257], [1.259, -6.541, 0.257], [0.0, -4.361, 0.257], [-1.259, -2.18, 0.257], [-3.777, -2.18, 0.257], [-2.518, 0.0, 1.799], [-1.259, -6.541, 1.799], [-2.518, -4.361, 1.799], [0.0, 0.0, 1.799], [1.259, -6.541, 1.799], [0.0, -4.361, 1.799], [-1.259, -2.18, 1.799], [-3.777, -2.18, 1.799], [1.259, -7.995, 2.313], [0.0, -5.814, 2.313], [-1.259, -3.634, 2.313], [-1.259, -7.995, 2.313], [-2.518, -5.814, 2.313], [-3.777, -3.634, 2.313], [0.0, -1.454, 2.313], [-2.518, -1.454, 2.313], [1.257, -8.001, 3.852], [-0.005, -5.82, 3.858], [-1.259, -3.626, 3.852], [-1.259, -7.992, 3.852], [-2.526, -5.821, 3.855], [-3.78, -3.63, 3.851], [-0.0, -1.442, 3.858], [-2.518, -1.444, 3.86], [0.005, -2.897, 4.361], [-1.26, -0.723, 4.373], [-2.523, -2.903, 4.361], [-1.265, -5.084, 4.349], [-2.524, -7.277, 4.375], [0.004, -7.276, 4.374], [-3.777, -0.716, 4.375], [1.253, -5.085, 4.361], [0.003, -2.912, 5.902], [-1.261, -5.087, 5.885], [-2.526, -2.91, 5.903], [0.007, -7.264, 5.924], [-2.529, -7.265, 5.922], [-1.262, -0.731, 5.92], [1.258, -5.081, 5.913], [-3.777, -0.725, 5.929], [-1.262, -6.538, 6.378], [-1.262, -2.193, 6.383], [-3.78, -2.173, 6.414], [-0.015, -4.367, 6.418], [-2.508, -4.367, 6.41], [1.26, -6.528, 6.432], [-2.523, -8.719, 6.438], [0.004, -8.72, 6.439], [-1.266, -6.543, 7.913], [-1.266, -2.179, 7.924], [-0.015, -4.355, 8.016], [-3.779, -2.196, 8.016], [-2.513, -4.357, 8.012], [1.254, -6.544, 8.032], [2.497, -8.723, 8.063], [0.001, -8.721, 8.065], [-3.782, -3.635, 8.416], [-2.487, -5.833, 8.452], [-0.041, -5.832, 8.446], [-1.264, -7.965, 8.454], [-1.267, -3.596, 8.455], [-0.039, -1.487, 8.471], [-2.488, -1.487, 8.482], [1.249, -7.98, 8.549], [-1.194, -6.572, 10.215], [-1.314, -2.476, 10.358], [1.207, -4.543, 10.597], [1.383, -7.504, 10.666], [-3.892, -0.815, 10.703], [-1.422, -4.741, 12.07], [-1.572, -0.116, 12.876], [-0.201, -2.633, 12.874], [-1.714, -7.139, 13.017], [-2.758, -2.834, 13.222], [0.911, -5.622, 13.544], [-4.048, -0.748, 14.353], [-1.576, -4.689, 15.322], [-0.327, -7.415, 15.526], [-4.073, -3.093, 15.576], [-2.836, -7.524, 15.641], [-1.49, -1.48, 15.852], [0.956, -5.438, 16.801], [-4.006, -0.672, 17.768], [-2.834, -3.356, 17.972], [0.963, -7.783, 18.043], [-0.33, -3.468, 18.089], [-1.577, -6.185, 18.285], [-1.527, -1.406, 19.258]]}, "structure_relaxed_in_r2scan": {"lattice_angstrom": [[-5.035, 0.0, 0.0], [2.518, -8.722, 0.0], [2.497, -3.475, 33.583]], "species": ["La", "Rh", "Rh", "La", "Rh", "Rh", "La", "Rh", "La", "Rh", "Rh", "C", "C", "C", "C", "C", "C", "C", "C", "C", "C", "C", "C", "C", "C", "C", "C", "C", "C", "C", "C", "C", "C", "C", "C", "C", "C", "C", "C", "C", "C", "C", "C", "C", "C", "C", "C", "C", "C", "C", "C", "C", "C", "C", "C", "C", "C", "C", "C", "C", "C", "C", "C", "C", "C", "C", "C", "C", "C", "C", "C", "C", "C", "C", "C", "C", "C", "C", "C", "C", "C", "C", "C", "C", "C", "C", "C", "C", "C", "C", "C", "C", "C", "C", "C", "C", "C", "C", "C", "C", "C", "C", "C", "C", "C", "C", "C", "C", "C", "C", "C", "C", "C", "C", "C", "C", "C", "C", "C", "C", "C", "C", "C", "C", "C", "C", "C", "C", "C", "C", "C", "C", "C", "C", "C", "C", "C", "C", "C", "C", "C", "C", "C", "C", "C", "C", "C", "C", "C", "C", "C", "C", "C", "C", "C", "Rh", "Rh", "La", "Rh", "La", "Rh", "La", "Rh", "Rh", "Rh", "La", "Rh", "La", "Rh", "Rh", "Rh", "La", "Rh", "La", "Rh", "Rh", "Rh", "La", "Rh"], "cartesian_positions_angstrom": [[-1.563, -1.753, -13.558], [-0.171, -4.548, -13.154], [-4.191, -0.19, -13.022], [0.971, -7.236, -12.879], [-2.664, -4.689, -12.864], [-3.888, -2.575, -12.058], [-1.335, -6.465, -10.671], [1.446, -8.426, -10.621], [-1.272, -2.738, -10.557], [1.236, -4.771, -10.369], [-3.688, -0.706, -10.227], [1.254, -8.004, -8.539], [0.031, -5.783, -8.478], [-2.549, -5.783, -8.465], [-3.775, -3.68, -8.465], [-1.252, -8.027, -8.47], [0.046, -1.438, -8.457], [-2.547, -1.436, -8.459], [-1.258, -3.64, -8.4], [0.009, -7.271, -8.057], [-2.526, -7.272, -8.061], [-1.254, -0.724, -8.037], [0.015, -2.918, -8.026], [-1.256, -5.08, -8.03], [-2.528, -2.916, -8.02], [1.258, -5.085, -7.918], [-3.771, -0.724, -7.902], [-0.0, -7.275, -6.44], [-2.52, -7.274, -6.438], [-1.261, -0.732, -6.439], [-0.006, -2.91, -6.419], [-1.262, -5.097, -6.425], [-2.537, -2.908, -6.42], [1.256, -5.1, -6.394], [-3.779, -0.734, -6.381], [0.001, -8.727, -5.914], [1.257, -6.552, -5.916], [-1.271, -2.183, -5.928], [-1.26, -6.548, -5.936], [2.511, -8.727, -5.915], [-0.001, -4.369, -5.912], [-2.524, -4.368, -5.913], [-3.789, -2.189, -5.901], [1.256, -6.555, -4.368], [-0.002, -8.727, -4.365], [-0.01, -4.364, -4.363], [-1.266, -2.188, -4.371], [-1.263, -6.55, -4.375], [2.509, -8.726, -4.367], [-3.786, -2.191, -4.36], [-2.521, -4.366, -4.366], [-0.009, -1.461, -3.858], [1.254, -8.002, -3.849], [-0.004, -5.823, -3.86], [-2.525, -1.463, -3.857], [-1.266, -8.0, -3.858], [-2.521, -5.824, -3.859], [-3.782, -3.641, -3.853], [-1.266, -3.64, -3.854], [0.0, -1.454, -2.313], [1.259, -7.995, -2.313], [0.0, -5.814, -2.313], [-2.518, -1.454, -2.313], [-1.259, -7.995, -2.313], [-2.518, -5.814, -2.313], [-3.777, -3.634, -2.313], [-1.259, -3.634, -2.313], [-3.777, -0.727, -1.799], [-2.518, -7.268, -1.799], [1.259, -5.088, -1.799], [-1.259, -0.727, -1.799], [0.0, -7.268, -1.799], [-1.259, -5.088, -1.799], [-2.518, -2.907, -1.799], [0.0, -2.907, -1.799], [-3.777, -0.727, -0.257], [-2.518, -7.268, -0.257], [1.259, -5.088, -0.257], [-1.259, -0.727, -0.257], [0.0, -7.268, -0.257], [-1.259, -5.088, -0.257], [-2.518, -2.907, -0.257], [0.0, -2.907, -0.257], [-2.518, 0.0, 0.257], [-1.259, -6.541, 0.257], [-2.518, -4.361, 0.257], [0.0, 0.0, 0.257], [1.259, -6.541, 0.257], [0.0, -4.361, 0.257], [-1.259, -2.18, 0.257], [-3.777, -2.18, 0.257], [-2.518, 0.0, 1.799], [-1.259, -6.541, 1.799], [-2.518, -4.361, 1.799], [0.0, 0.0, 1.799], [1.259, -6.541, 1.799], [0.0, -4.361, 1.799], [-1.259, -2.18, 1.799], [-3.777, -2.18, 1.799], [1.259, -7.995, 2.313], [0.0, -5.814, 2.313], [-1.259, -3.634, 2.313], [-1.259, -7.995, 2.313], [-2.518, -5.814, 2.313], [-3.777, -3.634, 2.313], [0.0, -1.454, 2.313], [-2.518, -1.454, 2.313], [1.266, -7.996, 3.852], [0.008, -5.813, 3.857], [-1.261, -3.64, 3.854], [-1.254, -7.997, 3.861], [-2.511, -5.813, 3.857], [-3.779, -3.641, 3.855], [0.005, -1.457, 3.859], [-2.517, -1.459, 3.861], [0.0, -2.914, 4.363], [-1.256, -0.725, 4.362], [-2.524, -2.916, 4.367], [-1.253, -5.091, 4.368], [-2.515, -7.269, 4.366], [0.01, -7.27, 4.364], [-3.774, -0.728, 4.375], [1.267, -5.092, 4.377], [-0.006, -2.911, 5.91], [-1.253, -5.089, 5.908], [-2.516, -2.912, 5.916], [0.011, -7.27, 5.911], [-2.513, -7.275, 5.913], [-1.261, -0.721, 5.912], [1.261, -5.098, 5.933], [-3.774, -0.724, 5.936], [-1.252, -6.545, 6.379], [-1.26, -2.172, 6.39], [-3.78, -2.178, 6.418], [-0.002, -4.368, 6.425], [-2.509, -4.372, 6.424], [1.27, -6.549, 6.437], [-2.521, -8.73, 6.442], [0.004, -8.723, 6.443], [-1.258, -6.542, 7.9], [-1.261, -2.18, 7.914], [-0.013, -4.354, 8.022], [-3.775, -2.189, 8.024], [-2.503, -4.35, 8.029], [1.26, -6.541, 8.036], [2.508, -8.717, 8.065], [0.006, -8.72, 8.062], [-3.778, -3.628, 8.4], [-2.476, -5.83, 8.459], [-0.033, -5.832, 8.462], [-1.253, -7.961, 8.47], [-1.259, -3.584, 8.464], [-0.032, -1.486, 8.463], [-2.489, -1.487, 8.479], [1.251, -7.983, 8.536], [-1.183, -6.558, 10.226], [-1.287, -2.497, 10.368], [1.243, -4.523, 10.56], [1.438, -7.563, 10.621], [-3.864, -0.804, 10.669], [-1.368, -4.71, 12.062], [-1.553, -0.052, 12.886], [-0.16, -2.588, 12.865], [-1.684, -7.098, 13.026], [-2.701, -2.75, 13.155], [0.946, -5.535, 13.555], [-4.032, -0.713, 14.375], [-1.552, -4.626, 15.307], [-0.312, -7.358, 15.527], [-4.1, -3.036, 15.552], [-2.816, -7.456, 15.605], [-1.509, -1.417, 15.856], [0.982, -5.385, 16.79], [-4.021, -0.635, 17.732], [-2.822, -3.32, 17.976], [0.94, -7.736, 18.027], [-0.317, -3.411, 18.06], [-1.563, -6.154, 18.283], [-1.519, -1.336, 19.216]]}}, {"contact_face": "(311)", "contact_strains_percent": [-2.8, -6.9], "area_angstrom2": 43.9, "formula": "C176La12Rh23", "electron_barrier_eV": 3.86, "hole_barrier_eV": 1.43, "interface_energy_J_per_m2": 3.82, "k_mesh": [6, 4, 1], "largest_force_eV_per_angstrom": 0.227, "relaxation_settled": true, "thickest_mixed_layer_angstrom": 0.0, "contact_atoms": 35, "contact_atoms_over_3.6_angstrom_from_the_semiconductors": 23, "structure_from_the_learned_potential": {"lattice_angstrom": [[-5.035, 0.0, 0.0], [2.518, -8.722, 0.0], [1.27, 3.376, 37.689]], "species": ["La", "Rh", "Rh", "Rh", "La", "Rh", "La", "Rh", "La", "Rh", "Rh", "C", "C", "C", "C", "C", "C", "C", "C", "C", "C", "C", "C", "C", "C", "C", "C", "C", "C", "C", "C", "C", "C", "C", "C", "C", "C", "C", "C", "C", "C", "C", "C", "C", "C", "C", "C", "C", "C", "C", "C", "C", "C", "C", "C", "C", "C", "C", "C", "C", "C", "C", "C", "C", "C", "C", "C", "C", "C", "C", "C", "C", "C", "C", "C", "C", "C", "C", "C", "C", "C", "C", "C", "C", "C", "C", "C", "C", "C", "C", "C", "C", "C", "C", "C", "C", "C", "C", "C", "C", "C", "C", "C", "C", "C", "C", "C", "C", "C", "C", "C", "C", "C", "C", "C", "C", "C", "C", "C", "C", "C", "C", "C", "C", "C", "C", "C", "C", "C", "C", "C", "C", "C", "C", "C", "C", "C", "C", "C", "C", "C", "C", "C", "C", "C", "C", "C", "C", "C", "C", "C", "C", "C", "C", "C", "C", "C", "C", "C", "C", "C", "C", "C", "C", "C", "C", "C", "C", "C", "C", "C", "C", "C", "C", "C", "C", "C", "C", "C", "C", "C", "C", "C", "C", "C", "C", "C", "Rh", "Rh", "La", "Rh", "La", "Rh", "La", "Rh", "Rh", "Rh", "La", "Rh", "La", "Rh", "Rh", "Rh", "La", "Rh", "La", "Rh", "Rh", "Rh", "La", "Rh"], "cartesian_positions_angstrom": [[1.308, -6.543, -15.507], [0.135, -3.79, -15.2], [-1.104, -8.078, -15.198], [-2.388, -3.537, -14.956], [-0.955, -1.018, -14.862], [-1.221, -5.751, -14.051], [-3.324, -1.464, -12.759], [-2.565, -8.034, -12.716], [1.389, -4.971, -12.66], [-1.115, -3.476, -12.404], [-0.066, -7.395, -12.294], [2.503, -8.702, -10.566], [-1.258, -2.214, -10.53], [-1.215, -6.582, -10.533], [1.216, -6.576, -10.52], [-2.472, -4.338, -10.51], [-0.028, -4.331, -10.496], [0.002, -8.687, -10.5], [-3.784, -2.188, -10.499], [-2.499, -5.835, -10.154], [-2.523, -1.459, -10.092], [-0.003, -1.459, -10.097], [-3.771, -3.619, -10.062], [-0.009, -5.81, -10.043], [-1.265, -8.004, -10.017], [1.259, -7.999, -10.009], [-1.256, -3.632, -9.972], [-2.513, -5.825, -8.484], [-2.507, -1.449, -8.479], [-0.0, -1.454, -8.48], [0.003, -5.81, -8.464], [-3.772, -3.634, -8.466], [-1.262, -8.001, -8.461], [1.261, -8.001, -8.457], [-1.256, -3.629, -8.438], [-3.774, -0.733, -7.971], [1.268, -5.086, -7.974], [0.001, -2.906, -7.957], [-1.251, -0.731, -7.967], [0.001, -7.268, -7.96], [-2.514, -2.903, -7.961], [-1.257, -5.09, -7.967], [-2.518, -7.274, -7.967], [-3.77, -0.727, -6.42], [0.007, -2.901, -6.412], [-1.254, -0.725, -6.418], [1.258, -5.093, -6.42], [0.002, -7.266, -6.414], [-2.516, -2.901, -6.416], [-2.515, -7.267, -6.422], [-1.261, -5.093, -6.418], [-0.0, -4.359, -5.91], [-5.028, 0.0, -5.909], [-2.52, -4.361, -5.914], [1.266, -6.542, -5.903], [-1.257, -2.177, -5.903], [-3.772, -2.176, -5.901], [-2.514, 0.0, -5.903], [-1.261, -6.543, -5.901], [0.004, 0.0, -4.367], [-1.255, -2.18, -4.366], [-0.004, -4.36, -4.369], [1.258, -6.54, -4.365], [-2.521, -4.361, -4.373], [-3.774, -2.182, -4.364], [-1.252, -6.539, -4.364], [-2.512, 0.0, -4.365], [0.003, -1.454, -3.853], [1.264, -7.993, -3.852], [0.004, -5.811, -3.851], [-2.514, -1.454, -3.854], [-1.253, -7.993, -3.854], [-2.515, -5.815, -3.857], [-3.779, -3.637, -3.853], [-1.263, -3.633, -3.856], [0.0, -1.454, -2.313], [1.259, -7.995, -2.313], [0.0, -5.814, -2.313], [-2.518, -1.454, -2.313], [-1.259, -7.995, -2.313], [-2.518, -5.814, -2.313], [-3.777, -3.634, -2.313], [-1.259, -3.634, -2.313], [-3.777, -0.727, -1.799], [-2.518, -7.268, -1.799], [1.259, -5.088, -1.799], [-1.259, -0.727, -1.799], [0.0, -7.268, -1.799], [-1.259, -5.088, -1.799], [-2.518, -2.907, -1.799], [0.0, -2.907, -1.799], [-3.777, -0.727, -0.257], [-2.518, -7.268, -0.257], [1.259, -5.088, -0.257], [-1.259, -0.727, -0.257], [0.0, -7.268, -0.257], [-1.259, -5.088, -0.257], [-2.518, -2.907, -0.257], [0.0, -2.907, -0.257], [-2.518, 0.0, 0.257], [-1.259, -6.541, 0.257], [-2.518, -4.361, 0.257], [0.0, 0.0, 0.257], [1.259, -6.541, 0.257], [0.0, -4.361, 0.257], [-1.259, -2.18, 0.257], [-3.777, -2.18, 0.257], [-2.518, 0.0, 1.799], [-1.259, -6.541, 1.799], [-2.518, -4.361, 1.799], [0.0, 0.0, 1.799], [1.259, -6.541, 1.799], [0.0, -4.361, 1.799], [-1.259, -2.18, 1.799], [-3.777, -2.18, 1.799], [1.259, -7.995, 2.313], [0.0, -5.814, 2.313], [-1.259, -3.634, 2.313], [-1.259, -7.995, 2.313], [-2.518, -5.814, 2.313], [-3.777, -3.634, 2.313], [0.0, -1.454, 2.313], [-2.518, -1.454, 2.313], [1.263, -7.998, 3.853], [-0.004, -5.824, 3.855], [-1.266, -3.635, 3.854], [-1.258, -7.994, 3.853], [-2.523, -5.821, 3.85], [-3.785, -3.633, 3.857], [0.002, -1.447, 3.852], [-2.521, -1.448, 3.855], [-2.524, -2.904, 4.36], [-2.516, -7.271, 4.372], [-3.778, -0.722, 4.377], [0.004, -7.277, 4.373], [-1.259, -0.727, 4.373], [-0.009, -2.901, 4.365], [1.256, -5.091, 4.364], [-1.265, -5.092, 4.362], [-2.518, -7.266, 5.909], [-2.519, -2.91, 5.898], [-0.004, -7.267, 5.91], [-3.776, -0.728, 5.916], [-0.0, -2.908, 5.903], [-1.257, -0.732, 5.913], [-1.262, -5.081, 5.903], [1.255, -5.088, 5.906], [1.258, -6.543, 6.419], [-1.261, -2.19, 6.417], [-0.004, -4.357, 6.42], [-2.519, -8.718, 6.427], [-2.515, 0.003, 6.418], [-3.776, -2.184, 6.42], [-1.261, -6.536, 6.42], [-2.521, -4.359, 6.421], [-1.258, -2.183, 7.964], [1.254, -6.548, 7.964], [-2.519, -0.0, 7.966], [-0.001, -4.359, 7.969], [-3.776, -2.187, 7.965], [-2.52, -8.722, 7.98], [-1.262, -6.543, 7.965], [-2.515, -4.363, 7.976], [-0.001, -5.819, 8.442], [-2.513, -1.454, 8.459], [-0.004, -1.455, 8.464], [-3.777, -3.642, 8.47], [-2.521, -5.814, 8.472], [-1.254, -7.998, 8.479], [1.25, -8.002, 8.481], [-1.259, -3.628, 8.49], [0.004, -5.822, 9.98], [-2.515, -1.454, 10.013], [-0.002, -1.45, 10.021], [-3.781, -3.65, 10.048], [-2.513, -5.838, 10.067], [-1.259, -7.994, 10.093], [1.259, -7.999, 10.095], [-1.236, -3.622, 10.155], [-2.523, -7.271, 10.499], [-3.77, -0.764, 10.506], [-1.215, -5.117, 10.511], [1.232, -5.127, 10.509], [-2.556, -2.88, 10.519], [0.049, -2.873, 10.534], [0.009, -7.239, 10.537], [-1.27, -0.754, 10.572], [-3.829, -2.05, 12.299], [0.182, -5.972, 12.424], [-2.34, -4.455, 12.668], [-1.285, -1.409, 12.717], [-2.034, -7.969, 12.765], [0.064, -3.692, 14.059], [0.325, -8.426, 14.865], [-1.099, -5.903, 14.975], [1.425, -5.652, 15.198], [0.163, -1.363, 15.204], [-2.46, -2.9, 15.521], [-2.332, -7.725, 16.408], [0.088, -3.789, 17.355], [-3.619, -0.995, 17.661], [-1.099, -1.026, 17.616], [-2.383, -5.371, 17.601], [0.136, -7.003, 17.868], [-2.395, -3.033, 18.845], [-2.386, -7.786, 19.828], [-1.099, -5.041, 20.08], [-3.62, -5.075, 20.031], [-2.385, -0.7, 20.097], [0.09, -2.279, 20.342], [0.18, -7.064, 21.284]]}, "structure_relaxed_in_r2scan": {"lattice_angstrom": [[-5.035, 0.0, 0.0], [2.518, -8.722, 0.0], [1.268, 3.416, 37.629]], "species": ["La", "Rh", "Rh", "Rh", "La", "Rh", "La", "Rh", "La", "Rh", "Rh", "C", "C", "C", "C", "C", "C", "C", "C", "C", "C", "C", "C", "C", "C", "C", "C", "C", "C", "C", "C", "C", "C", "C", "C", "C", "C", "C", "C", "C", "C", "C", "C", "C", "C", "C", "C", "C", "C", "C", "C", "C", "C", "C", "C", "C", "C", "C", "C", "C", "C", "C", "C", "C", "C", "C", "C", "C", "C", "C", "C", "C", "C", "C", "C", "C", "C", "C", "C", "C", "C", "C", "C", "C", "C", "C", "C", "C", "C", "C", "C", "C", "C", "C", "C", "C", "C", "C", "C", "C", "C", "C", "C", "C", "C", "C", "C", "C", "C", "C", "C", "C", "C", "C", "C", "C", "C", "C", "C", "C", "C", "C", "C", "C", "C", "C", "C", "C", "C", "C", "C", "C", "C", "C", "C", "C", "C", "C", "C", "C", "C", "C", "C", "C", "C", "C", "C", "C", "C", "C", "C", "C", "C", "C", "C", "C", "C", "C", "C", "C", "C", "C", "C", "C", "C", "C", "C", "C", "C", "C", "C", "C", "C", "C", "C", "C", "C", "C", "C", "C", "C", "C", "C", "C", "C", "C", "C", "Rh", "Rh", "La", "Rh", "La", "Rh", "La", "Rh", "Rh", "Rh", "La", "Rh", "La", "Rh", "Rh", "Rh", "La", "Rh", "La", "Rh", "Rh", "Rh", "La", "Rh"], "cartesian_positions_angstrom": [[1.316, -6.56, -15.508], [0.135, -3.794, -15.154], [-1.038, -8.148, -15.117], [-2.377, -3.584, -14.934], [-0.958, -1.039, -14.858], [-1.225, -5.792, -13.998], [-3.314, -1.556, -12.742], [-2.543, -8.057, -12.696], [1.393, -5.031, -12.641], [-1.114, -3.543, -12.435], [-0.075, -7.454, -12.322], [2.511, -8.704, -10.546], [-1.249, -2.224, -10.559], [-1.219, -6.583, -10.535], [1.231, -6.578, -10.525], [-2.475, -4.342, -10.499], [-0.025, -4.332, -10.51], [0.002, -8.698, -10.503], [-3.781, -2.188, -10.474], [-2.498, -5.833, -10.146], [-2.511, -1.464, -10.105], [-0.004, -1.457, -10.11], [-3.77, -3.627, -10.073], [-0.004, -5.813, -10.068], [-1.262, -8.008, -10.02], [1.262, -8.007, -10.014], [-1.254, -3.629, -9.974], [-2.516, -5.825, -8.496], [-2.513, -1.445, -8.485], [-0.01, -1.45, -8.487], [-0.001, -5.809, -8.478], [-3.774, -3.639, -8.473], [-1.262, -7.997, -8.462], [1.26, -7.996, -8.464], [-1.259, -3.634, -8.447], [-3.781, -0.729, -7.984], [1.262, -5.091, -7.988], [0.001, -2.905, -7.968], [-1.259, -0.724, -7.97], [-0.001, -7.265, -7.964], [-2.518, -2.904, -7.971], [-1.261, -5.091, -7.971], [-2.518, -7.271, -7.969], [-3.781, -0.732, -6.427], [0.001, -2.903, -6.42], [-1.264, -0.729, -6.421], [1.262, -5.087, -6.43], [-0.002, -7.265, -6.419], [-2.523, -2.905, -6.422], [-2.522, -7.262, -6.422], [-1.262, -5.093, -6.422], [0.0, -4.361, -5.917], [-5.038, 0.002, -5.919], [-2.518, -4.362, -5.912], [1.257, -6.537, -5.91], [-1.263, -2.179, -5.909], [-3.778, -2.181, -5.906], [-2.524, -0.001, -5.914], [-1.262, -6.542, -5.907], [-0.003, 0.001, -4.374], [-1.261, -2.179, -4.366], [-0.001, -4.359, -4.37], [1.254, -6.539, -4.368], [-2.518, -4.364, -4.367], [-3.78, -2.18, -4.364], [-1.259, -6.543, -4.366], [-2.519, 0.002, -4.369], [-0.002, -1.45, -3.854], [1.258, -7.993, -3.855], [-0.003, -5.812, -3.854], [-2.521, -1.452, -3.854], [-1.262, -7.997, -3.855], [-2.52, -5.818, -3.854], [-3.776, -3.635, -3.856], [-1.261, -3.633, -3.856], [0.0, -1.454, -2.313], [1.259, -7.995, -2.313], [0.0, -5.814, -2.313], [-2.518, -1.454, -2.313], [-1.259, -7.995, -2.313], [-2.518, -5.814, -2.313], [-3.777, -3.634, -2.313], [-1.259, -3.634, -2.313], [-3.777, -0.727, -1.799], [-2.518, -7.268, -1.799], [1.259, -5.088, -1.799], [-1.259, -0.727, -1.799], [0.0, -7.268, -1.799], [-1.259, -5.088, -1.799], [-2.518, -2.907, -1.799], [0.0, -2.907, -1.799], [-3.777, -0.727, -0.257], [-2.518, -7.268, -0.257], [1.259, -5.088, -0.257], [-1.259, -0.727, -0.257], [0.0, -7.268, -0.257], [-1.259, -5.088, -0.257], [-2.518, -2.907, -0.257], [0.0, -2.907, -0.257], [-2.518, 0.0, 0.257], [-1.259, -6.541, 0.257], [-2.518, -4.361, 0.257], [0.0, 0.0, 0.257], [1.259, -6.541, 0.257], [0.0, -4.361, 0.257], [-1.259, -2.18, 0.257], [-3.777, -2.18, 0.257], [-2.518, 0.0, 1.799], [-1.259, -6.541, 1.799], [-2.518, -4.361, 1.799], [0.0, 0.0, 1.799], [1.259, -6.541, 1.799], [0.0, -4.361, 1.799], [-1.259, -2.18, 1.799], [-3.777, -2.18, 1.799], [1.259, -7.995, 2.313], [0.0, -5.814, 2.313], [-1.259, -3.634, 2.313], [-1.259, -7.995, 2.313], [-2.518, -5.814, 2.313], [-3.777, -3.634, 2.313], [0.0, -1.454, 2.313], [-2.518, -1.454, 2.313], [1.26, -7.997, 3.855], [0.001, -5.814, 3.856], [-1.256, -3.639, 3.854], [-1.259, -7.994, 3.854], [-2.515, -5.818, 3.856], [-3.777, -3.635, 3.854], [0.001, -1.452, 3.854], [-2.519, -1.457, 3.856], [-2.516, -2.912, 4.365], [-2.518, -7.27, 4.371], [-3.776, -0.726, 4.367], [0.001, -7.268, 4.366], [-1.26, -0.729, 4.369], [-0.0, -2.907, 4.365], [1.262, -5.088, 4.369], [-1.258, -5.091, 4.373], [-2.517, -7.275, 5.913], [-2.517, -2.907, 5.907], [0.002, -7.275, 5.908], [-3.776, -0.732, 5.911], [0.001, -2.908, 5.905], [-1.258, -0.73, 5.913], [-1.257, -5.09, 5.918], [1.261, -5.087, 5.916], [1.262, -6.546, 6.418], [-1.258, -2.187, 6.42], [-0.0, -4.356, 6.424], [-2.516, -8.726, 6.428], [-2.519, -0.003, 6.422], [-3.777, -2.186, 6.425], [-1.259, -6.55, 6.419], [-2.513, -4.357, 6.425], [-1.259, -2.179, 7.967], [1.266, -6.547, 7.966], [-2.515, -0.004, 7.971], [-0.003, -4.362, 7.973], [-3.78, -2.186, 7.97], [-2.518, -8.716, 7.984], [-1.257, -6.544, 7.968], [-2.513, -4.36, 7.983], [0.006, -5.821, 8.447], [-2.517, -1.454, 8.462], [-0.006, -1.449, 8.46], [-3.777, -3.646, 8.476], [-2.513, -5.811, 8.473], [-1.249, -8.001, 8.485], [1.252, -8.001, 8.489], [-1.257, -3.625, 8.496], [0.004, -5.819, 9.974], [-2.517, -1.442, 10.011], [-0.005, -1.439, 10.019], [-3.784, -3.634, 10.065], [-2.515, -5.82, 10.072], [-1.254, -7.984, 10.106], [1.253, -7.99, 10.112], [-1.242, -3.616, 10.146], [-2.525, -7.258, 10.474], [-3.776, -0.75, 10.501], [-1.219, -5.107, 10.499], [1.232, -5.115, 10.513], [-2.55, -2.869, 10.525], [0.037, -2.865, 10.533], [0.008, -7.224, 10.559], [-1.27, -0.744, 10.544], [-3.848, -2.0, 12.314], [0.165, -5.907, 12.44], [-2.358, -4.409, 12.645], [-1.279, -1.376, 12.693], [-2.045, -7.89, 12.739], [0.045, -3.649, 14.004], [0.308, -8.403, 14.866], [-1.109, -5.862, 14.935], [1.401, -5.646, 15.162], [0.229, -1.294, 15.132], [-2.46, -2.885, 15.516], [-2.351, -7.681, 16.39], [0.094, -3.763, 17.324], [-3.625, -0.998, 17.6], [-1.098, -0.986, 17.592], [-2.367, -5.34, 17.568], [0.129, -6.987, 17.858], [-2.381, -3.01, 18.823], [-2.386, -7.751, 19.776], [-1.098, -5.029, 20.058], [-3.624, -5.031, 20.032], [-2.364, -0.674, 20.064], [0.104, -2.254, 20.317], [0.171, -7.061, 21.249]]}}, {"contact_face": "(111)", "contact_strains_percent": [-6.9, -6.9], "area_angstrom2": 22.0, "formula": "C72La6Rh15", "electron_barrier_eV": 4.2, "hole_barrier_eV": 1.1, "interface_energy_J_per_m2": 3.4, "rough_electron_barriers_at_the_semiconductors_upper_and_lower_faces_from_the_field_in_its_middle_eV": [4.31, 4.08], "k_mesh": [6, 6, 1], "largest_force_eV_per_angstrom": 0.259, "relaxation_settled": true, "thickest_mixed_layer_angstrom": 0.0, "contact_atoms": 21, "contact_atoms_over_3.6_angstrom_from_the_semiconductors": 15, "structure_from_the_learned_potential": {"lattice_angstrom": [[5.035, 0.0, 0.0], [-2.518, 4.361, 0.0], [0.105, 1.347, 35.296]], "species": ["Rh", "Rh", "Rh", "La", "Rh", "Rh", "C", "C", "C", "C", "C", "C", "C", "C", "C", "C", "C", "C", "C", "C", "C", "C", "C", "C", "C", "C", "C", "C", "C", "C", "C", "C", "C", "C", "C", "C", "C", "C", "C", "C", "C", "C", "C", "C", "C", "C", "C", "C", "C", "C", "C", "C", "C", "C", "C", "C", "C", "C", "C", "C", "C", "C", "C", "C", "C", "C", "C", "C", "C", "C", "C", "C", "C", "C", "C", "C", "C", "C", "Rh", "Rh", "La", "Rh", "Rh", "Rh", "La", "Rh", "La", "Rh", "Rh", "Rh", "La", "Rh", "La"], "cartesian_positions_angstrom": [[1.212, 2.232, -13.045], [3.709, 2.237, -12.875], [2.465, 0.08, -12.655], [2.512, 4.335, -10.864], [0.035, 2.8, -10.649], [2.514, 1.456, -10.159], [0.004, 2.899, -8.538], [2.522, 2.869, -8.444], [1.292, 0.743, -8.442], [3.74, 0.739, -8.445], [1.252, 3.621, -8.041], [-1.242, 3.622, -8.039], [-0.004, 1.459, -8.037], [2.519, 1.455, -7.882], [1.257, 3.626, -6.434], [0.001, 1.451, -6.432], [-1.252, 3.628, -6.432], [2.521, 1.449, -6.365], [0.002, -0.007, -5.936], [2.521, -0.01, -5.911], [1.257, 2.176, -5.912], [-1.253, 2.18, -5.911], [-0.0, -0.006, -4.381], [1.255, 2.182, -4.371], [-1.25, 2.182, -4.367], [0.005, 4.356, -4.371], [1.26, 0.723, -3.859], [0.003, 2.908, -3.851], [3.78, 0.725, -3.854], [2.519, 2.901, -3.857], [1.259, 0.727, -2.313], [0.0, 2.907, -2.313], [3.777, 0.727, -2.313], [2.518, 2.907, -2.313], [2.518, 1.454, -1.799], [1.259, 3.634, -1.799], [0.0, 1.454, -1.799], [-1.259, 3.634, -1.799], [2.518, 1.454, -0.257], [1.259, 3.634, -0.257], [0.0, 1.454, -0.257], [-1.259, 3.634, -0.257], [-1.259, 2.18, 0.257], [-2.518, 4.361, 0.257], [1.259, 2.18, 0.257], [0.0, 4.361, 0.257], [-1.259, 2.18, 1.799], [-2.518, 4.361, 1.799], [1.259, 2.18, 1.799], [0.0, 4.361, 1.799], [0.0, 2.907, 2.313], [1.259, 0.727, 2.313], [2.518, 2.907, 2.313], [3.777, 0.727, 2.313], [0.006, 2.909, 3.852], [1.264, 0.726, 3.851], [2.522, 2.907, 3.858], [3.78, 0.727, 3.853], [2.523, 1.447, 4.365], [0.005, 1.455, 4.355], [-1.248, 3.637, 4.369], [1.259, 3.638, 4.365], [0.008, 1.459, 5.896], [2.525, 1.454, 5.909], [1.264, 3.638, 5.91], [-1.249, 3.639, 5.913], [1.268, 2.186, 6.401], [0.005, -0.002, 6.406], [3.778, 2.184, 6.407], [2.525, 0.002, 6.438], [1.269, 2.192, 7.942], [-1.264, 2.188, 7.953], [0.005, 0.003, 7.955], [2.528, 0.007, 8.114], [2.518, 2.913, 8.46], [1.217, 0.768, 8.465], [3.833, 0.765, 8.476], [0.003, 2.853, 8.467], [0.013, 1.466, 10.197], [2.475, 2.881, 10.589], [0.003, 4.362, 10.9], [0.045, 0.036, 12.766], [-1.214, 2.189, 12.783], [1.303, 2.213, 13.015], [0.031, 4.372, 14.469], [-0.015, 1.454, 15.256], [2.552, 2.901, 15.914], [1.312, 0.68, 17.476], [3.821, 0.704, 17.705], [0.056, 2.866, 17.759], [2.562, 2.866, 19.352], [2.526, -0.012, 20.031], [0.038, 1.414, 20.819]]}, "structure_relaxed_in_r2scan": {"lattice_angstrom": [[5.035, 0.0, 0.0], [-2.518, 4.361, 0.0], [0.11, 1.229, 35.395]], "species": ["Rh", "Rh", "Rh", "La", "Rh", "Rh", "C", "C", "C", "C", "C", "C", "C", "C", "C", "C", "C", "C", "C", "C", "C", "C", "C", "C", "C", "C", "C", "C", "C", "C", "C", "C", "C", "C", "C", "C", "C", "C", "C", "C", "C", "C", "C", "C", "C", "C", "C", "C", "C", "C", "C", "C", "C", "C", "C", "C", "C", "C", "C", "C", "C", "C", "C", "C", "C", "C", "C", "C", "C", "C", "C", "C", "C", "C", "C", "C", "C", "C", "Rh", "Rh", "La", "Rh", "Rh", "Rh", "La", "Rh", "La", "Rh", "Rh", "Rh", "La", "Rh", "La"], "cartesian_positions_angstrom": [[1.206, 2.332, -13.082], [3.721, 2.336, -12.997], [2.458, 0.19, -12.608], [2.496, 4.334, -10.794], [-0.025, 2.818, -10.695], [2.522, 1.428, -10.145], [0.002, 2.908, -8.546], [2.526, 2.86, -8.451], [1.294, 0.751, -8.451], [3.736, 0.741, -8.452], [1.251, 3.618, -8.051], [-1.242, 3.629, -8.051], [-0.006, 1.469, -8.05], [2.518, 1.448, -7.87], [1.26, 3.631, -6.439], [0.0, 1.452, -6.438], [-1.256, 3.636, -6.44], [2.518, 1.451, -6.37], [0.0, -0.002, -5.93], [2.522, -0.009, -5.91], [1.255, 2.182, -5.915], [-1.254, 2.184, -5.913], [-0.001, -0.003, -4.37], [1.253, 2.185, -4.37], [-1.253, 2.186, -4.37], [0.002, 4.353, -4.365], [1.259, 0.725, -3.86], [-0.001, 2.905, -3.847], [3.779, 0.73, -3.86], [2.52, 2.906, -3.859], [1.259, 0.727, -2.313], [0.0, 2.907, -2.313], [3.777, 0.727, -2.313], [2.518, 2.907, -2.313], [2.518, 1.454, -1.799], [1.259, 3.634, -1.799], [0.0, 1.454, -1.799], [-1.259, 3.634, -1.799], [2.518, 1.454, -0.257], [1.259, 3.634, -0.257], [0.0, 1.454, -0.257], [-1.259, 3.634, -0.257], [-1.259, 2.18, 0.257], [-2.518, 4.361, 0.257], [1.259, 2.18, 0.257], [0.0, 4.361, 0.257], [-1.259, 2.18, 1.799], [-2.518, 4.361, 1.799], [1.259, 2.18, 1.799], [0.0, 4.361, 1.799], [0.0, 2.907, 2.313], [1.259, 0.727, 2.313], [2.518, 2.907, 2.313], [3.777, 0.727, 2.313], [-0.003, 2.909, 3.852], [1.261, 0.723, 3.852], [2.519, 2.906, 3.865], [3.773, 0.728, 3.855], [2.515, 1.445, 4.372], [0.001, 1.454, 4.361], [-1.252, 3.637, 4.378], [1.25, 3.637, 4.364], [0.0, 1.454, 5.902], [2.517, 1.452, 5.921], [1.256, 3.637, 5.915], [-1.257, 3.636, 5.929], [1.26, 2.184, 6.409], [-0.003, -0.002, 6.41], [3.774, 2.18, 6.412], [2.52, 0.001, 6.461], [1.265, 2.187, 7.953], [-1.268, 2.183, 7.956], [-0.001, -0.011, 7.955], [2.515, 0.002, 8.151], [2.516, 2.905, 8.464], [1.2, 0.761, 8.483], [3.831, 0.757, 8.483], [-0.001, 2.845, 8.482], [-0.003, 1.456, 10.166], [2.491, 2.874, 10.619], [-0.001, 4.364, 10.912], [0.029, 0.059, 12.749], [-1.205, 2.214, 12.789], [1.326, 2.231, 13.022], [0.013, 4.378, 14.53], [-0.041, 1.454, 15.276], [2.525, 2.897, 15.941], [1.302, 0.676, 17.53], [3.806, 0.69, 17.702], [0.032, 2.85, 17.758], [2.54, 2.867, 19.366], [2.511, 0.002, 20.03], [0.027, 1.406, 20.842]]}}], "notes_on_the_results": {"notes": ["the search could add or remove atoms at the chemical potentials given, as if from a reservoir, and the interface energy includes what that gained; had the two crystals been their only source, with pure elements left over, the same cells would give 3.91 J/m², or less if those elements reacted in turn"]}, "run_times": ["structure search with the learned potential PET-MAD, 4 runs (91 to 211 atoms): 621 to 1,012 s each on 16 vCPUs (AMD EPYC).", "r²SCAN relaxation in our DFT code, 3 runs (93 to 211 atoms): 110 to 1,475 s each on 16 vCPUs (AMD EPYC, Intel Xeon).", "r²SCAN single point in our DFT code (179 atoms): 1,269 s on 16 vCPUs (Intel Xeon).", "r²SCAN single point in our DFT code, 2 runs (93 to 211 atoms): 63 to 361 s each on 16 vCPUs (Intel Xeon)."]}